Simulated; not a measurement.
{"formula": "ZrRuAl", "space_group": "Pnma", "property": "electric field gradients and quadrupole couplings", "method": {"name": "r²SCAN", "program": "dft", "known_error": "In our tests on 74 crystals, 83 quadrupole couplings of various elements lay typically 10% from the measured ones, and within 25% four times in five, though small ones can be far off."}, "notes": ["The gradients are for atoms at rest. Vzz is the tensor's principal value of largest size. A coupling is the size of eQVzz/h, for the isotope's tabulated quadrupole moment Q (Stone, IAEA, INDC(NDS)-0833, 2021)."], "caution": "Some of these results are doubtful; see the notes after them.", "structure": {"cell": {"a": 6.315, "b": 4.215, "c": 7.689}, "sites": [["Zr", "4c", 0.033, 0.25, 0.1767], ["Ru", "4c", 0.2471, 0.25, 0.8749], ["Al", "4c", 0.1427, 0.25, 0.5545]], "relaxed_in": "r²SCAN", "starting_structure": "a calculated one from the Alexandria database"}, "values": {"sites": {"Zr": {"Vzz_1e21_V_per_m2": 3.62, "asymmetry": 0.78, "isotope": "91Zr", "quadrupole_coupling_size_MHz": 15.4, "highest_NQR_line_MHz": 4.23}, "Ru": {"Vzz_1e21_V_per_m2": 9.12, "asymmetry": 0.58, "isotope": "101Ru", "quadrupole_coupling_size_MHz": 101, "highest_NQR_line_MHz": 28.8}, "Al": {"Vzz_1e21_V_per_m2": -1.64, "asymmetry": 0.68, "Vzz_axis": "at 37° to its shortest bond (to Ru)", "isotope": "27Al", "quadrupole_coupling_size_MHz": 5.81, "highest_NQR_line_MHz": 1.62}}}, "ground_state": {"method": "r²SCAN", "program": "dft", "energy_above_hull_meV_per_atom": 79, "magnetic_order": "none"}, "notes_on_the_results": {"notes": ["By Löwdin's projections, Al's p orbital along the axis of Vzz holds 0.84 electrons, and the two across it 0.74 each on average. These counts move charge from anions to cations, so they compare only between sites with like neighbours, and to about 0.03 electron. In our tests an imbalance of under 0.2 electron followed the gradient poorly.", "At Zr and Ru, a coarser mesh of k-points may change the gradient by up to a quarter, or by 0.04 × 10²¹ V/m² where it is small."]}, "run_times": {"this_property": ["r²SCAN single point with electric field gradients (12 atoms, 910 k-points): 27 s on 16 vCPUs (Intel Xeon).", "r²SCAN single point with electric field gradients (12 atoms, 420 k-points): 26 s on 4 vCPUs (Intel Xeon).", "r²SCAN single point (12 atoms, 420 k-points): 58 s on 4 vCPUs (Intel Xeon).", "Together these used 13 vCPU-minutes."]}}